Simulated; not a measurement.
{"formula": "Ho4RhIn", "space_group": "F-43m", "property": "relaxed structure and formation energy", "method": {"name": "r²SCAN", "program": "our DFT code", "known_error": "On compounds of trivalent lanthanides with 4f in the core in our tests, it missed measured volumes by 1.5% and five formation enthalpies by 0.1 eV per atom on average. Its competing phases and elements may have used any of our builds. Put on one zero, their energies agreed within 0.13 meV per atom in nine of ten, but about one magnetic run in fifty ended in another state."}, "notes": ["A learned potential took the relaxation's first steps, and DFT finished it. No distortion of lower symmetry was looked for, except any that an order of spins or orbitals brings, so the crystal may be unstable against one.", "The hull is built from a list of measured and predicted phases of these elements, in the same method. Most of those were relaxed by a learned potential and then loosely by DFT, which in a few left the potential's cell as it was.", "The states at the Fermi level are averaged over about 0.1 eV.", "A label such as Ho1 counts that element's sites, in the structure's order.", "Our list of phases has no other structure of this formula, so none was compared.", "Ho is calculated as trivalent, with its 4f electrons held in the core, so their moment and levels are left out. Its PAW file is pslibrary's, regenerated with an added f projector that was set by agreement with VASP."], "structure": {"cell": {"a": 13.512}, "sites": [["Ho", "16e", 0.0992, 0.0992, 0.0992], ["Ho", "24f", 0.3115, 0, 0], ["Ho", "24g", 0.5606, 0.25, 0.25], ["Rh", "16e", 0.8922, 0.8922, 0.8922], ["In", "16e", 0.3329, 0.3329, 0.3329]], "relaxed_in": "r²SCAN", "before_relaxation": {"source": "a calculated one from the Materials Project", "space_group": "F-43m", "cell": {"a": 13.603}, "sites": [["Ho", "16e", 0.0996, 0.0996, 0.0996], ["Ho", "24f", 0.3121, 0, 0], ["Ho", "24g", 0.5606, 0.25, 0.25], ["Rh", "16e", 0.8923, 0.8923, 0.8923], ["In", "16e", 0.3328, 0.3328, 0.3328]]}}, "values": {"formation_energy_eV_per_atom": -0.639, "energy_above_hull_meV_per_atom": 0, "band_gap_eV": 0.0, "states_at_fermi_level_per_eV_per_atom": 0.46, "unenhanced_sommerfeld_coefficient_mJ_per_K2_per_mol_of_atoms": 1.09, "density_g_per_cm3": 9.45, "volume_Å3_per_atom": 25.7, "magnetic_order_without_4f_moments": "none", "dimensions_of_bonding": 3, "is_polar": false, "nearest_neighbours_Å": {"Ho–Rh": 2.79, "In–In": 3.17, "Ho–In": 3.21}, "neighbours": {"Ho1": "3 Rh at 2.80 Å, 3 In at 3.41 Å and 6 Ho (3 at 3.44 and 3 at 3.60 Å)", "Ho2": "2 In at 3.21 Å, 2 Rh at 3.44 Å and 10 Ho (2 at 3.44, 4 at 3.57 and 4 at 3.60 Å)", "Ho3": "2 Rh at 2.79 Å (154° apart), 2 In at 3.46 Å and 10 Ho (4 at 3.57, 2 at 3.60 and 4 at 3.62 Å)", "Rh": "9 Ho (3 at 2.79, 3 at 2.80 and 3 at 3.44 Å)", "In": "3 In at 3.17 Å and 9 Ho (3 at 3.21, 3 at 3.41 and 3 at 3.46 Å) [icosahedron]"}, "lowest_mixture_of_other_formulas": [{"formula": "Ho8RhIn3", "space_group": "P6_3mc", "share_of_atoms": 0.667, "formation_energy_eV_per_atom": -0.573, "structure_is_by_analogy": true}, {"formula": "Ho5Rh3", "space_group": "P4/ncc", "share_of_atoms": 0.222, "formation_energy_eV_per_atom": -0.815, "structure_is_by_analogy": true}, {"formula": "Ho3Rh", "space_group": "Pnma", "share_of_atoms": 0.111, "formation_energy_eV_per_atom": -0.569, "structure_is_by_analogy": true}], "energy_above_that_mixture_meV_per_atom": -13}, "notes_on_the_results": {"notes": ["The formation energy is relative to hcp Ho (with weak ferromagnetic 5d moments in r²SCAN; another order or stacking of that metal may lie slightly lower), fcc Rh and tetragonal In.", "The relaxed crystal is itself among the listed phases, one from the Materials Project, and the Materials Project or the COD lists a sample in its space group.", "Formation energies here have false steps from one lanthanide to the next. The energy above the hull mostly cancels these steps. These calculations overstate the lanthanides' contraction.", "No lower state came from starting with parallel or opposed spins.", "In r²SCAN the crystal came out without moments, but a metal with much Ho can have a lower state with weak 5d moments, as the element has. Its formation energy, and any height above the hull, would then be slightly too high."]}, "run_times": {"relaxation_and_ground_state": ["The learned potential PET-OMat, first guess at the structure, which DFT may not use (24 atoms): 12 s on 4 vCPUs (AMD EPYC).", "Our DFT code, r²SCAN single point, 2 runs (24 atoms): 20 s (4×4×4 k-mesh, light settings) and 46 s (16 k-points, spin-polarised) on 4 vCPUs (AMD EPYC).", "Our DFT code, r²SCAN single point, 10 runs: from 17 s (24 atoms, 4×4×4 k-mesh, spin-polarised, light settings) to 72 s (48 atoms, 32 k-points, spin-polarised, light settings) on 16 vCPUs (AMD EPYC), summing to 5.7 min.", "Our DFT code, r²SCAN relaxation, 2 runs (24 atoms): 13 s (3×3×3 k-mesh, 5 steps) and 13 s (4×4×4 k-mesh, 4 steps) on 16 vCPUs (AMD EPYC).", "Our DFT code, r²SCAN single point with band energies (24 atoms, 4×4×4 k-mesh, bands at 32 k-points): 32 s on 16 vCPUs (AMD EPYC).", "Together these used 1.9 vCPU-hours."]}}